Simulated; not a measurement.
{"formula": "Nb5Ge3B", "space_group": "P6_3/mcm", "property": "electric field gradients and quadrupole couplings", "method": {"name": "r²SCAN", "program": "dft", "known_error": "In our tests on 74 crystals, 83 quadrupole couplings of various elements lay typically 10% from the measured ones, and within 25% four times in five, though small ones can be far off."}, "notes": ["The gradients are for atoms at rest. Vzz is the tensor's principal value of largest size. A coupling is the size of eQVzz/h, for the isotope's tabulated quadrupole moment Q (Stone, IAEA, INDC(NDS)-0833, 2021). A site's number counts its element's sites in the structure's order."], "caution": "Some of these results are doubtful; see the notes after them.", "values": {"sites": {"Nb1": {"Vzz_1e21_V_per_m2": -4.19, "asymmetry": 0.0, "isotope": "93Nb", "quadrupole_coupling_size_MHz": 32.4, "highest_NQR_line_MHz": 5.4}, "Nb2": {"Vzz_1e21_V_per_m2": -4.25, "asymmetry": 0.46, "isotope": "93Nb", "quadrupole_coupling_size_MHz": 32.9, "highest_NQR_line_MHz": 5.39}, "Ge": {"Vzz_1e21_V_per_m2": 9.1, "asymmetry": 0.88, "isotope": "73Ge", "quadrupole_coupling_size_MHz": 43.1, "highest_NQR_line_MHz": 6.71}, "B": {"Vzz_1e21_V_per_m2": 0.62, "asymmetry": 0.0, "Vzz_axis": "along c", "isotope": "11B", "quadrupole_coupling_size_MHz": 0.61, "highest_NQR_line_MHz": 0.305}}}, "structure": {"cell": {"a": 7.743, "c": 5.325}, "sites": [["Nb", "4d", "1/3", "2/3", 0], ["Nb", "6g", 0.2442, 0, 0.25], ["Ge", "6g", 0.5993, 0, 0.25], ["B", "2b", 0, 0, 0]], "relaxed_in": "r²SCAN", "starting_structure": "a calculated one from the Materials Project"}, "ground_state": {"method": "r²SCAN", "program": "dft", "energy_above_hull_meV_per_atom": 0, "magnetic_order": "none"}, "notes_on_the_results": {"notes": ["By Löwdin's projections, B's p orbital along the axis of Vzz holds 0.76 electrons, and the two across it 0.88 each on average. These counts move charge from anions to cations, so they compare only between sites with like neighbours, and to about 0.03 electron. In our tests an imbalance of under 0.2 electron followed the gradient poorly.", "At Nb1, Nb2 and Ge, a coarser mesh of k-points may change the gradient by up to a quarter, or by 0.04 × 10²¹ V/m² where it is small.", "Where the asymmetry is near 1, Vzz's sign and axis say little."]}, "run_times": {"this_property": ["r²SCAN single point with electric field gradients, 2 runs (18 atoms): 10 s (490 k-points) and 13 s (972 k-points) on 16 vCPUs (AMD EPYC).", "r²SCAN single point (18 atoms, 490 k-points): 15 s on 16 vCPUs (AMD EPYC).", "Together these used 10 vCPU-minutes."]}}